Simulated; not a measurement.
{"formula": "Pd5CuAs", "space_group": "P4/mmm", "property": "optical response and colour of a metal", "method": {"name": "r²SCAN", "program": "dft", "known_error": "In our tests on 21 metals, its reflectance near 633 nm missed the measured one by 4 percentage points in the median, but by 19 to 28 in copper, TiN and AuAl₂, and in an earlier test by 38 in VN."}, "notes": ["The spectrum is that of independent particles, without local fields or spin–orbit coupling. The free electrons' damping isn't calculated, but taken as 0.1 eV. The transitions between bands are smeared by 0.1 eV, and their lifetimes, which would smooth peaks and dips, are left out.", "A reflectance is a flat surface's at normal incidence, and the colour is that of its mirror reflection in daylight. They and ε are means over polarisations. The film is free-standing and has that mean ε, and the sunlight is AM1.5G. The sphere is far smaller than the wavelength, and a value for a range is a mean over photon energy.", "The lowest plasmon is taken as the first energy at which ε₁ rises through zero with an ε₂ under 2, or under 5 if that zero is sharp."], "structure": {"cell": {"a": 3.952, "c": 6.81}, "sites": [["Pd", "1a", 0, 0, 0], ["Pd", "4i", 0, 0.5, 0.279], ["Cu", "1c", 0.5, 0.5, 0], ["As", "1b", 0, 0, 0.5]], "relaxed_in": "r²SCAN", "starting_structure": "a calculated one from the Alexandria database"}, "values": {"unscreened_plasma_energy_of_free_electrons_eV": 5.28, "least_unscreened_plasma_energy_over_polarisations_eV": 5.08, "polarisation_of_plasmon_and_onset": "along c", "lowest_plasmon_eV": null, "interband_onset_eV": null, "reflectance_percent": {"450 nm": 56, "550 nm": 55, "633 nm": 55, "650 nm": 56}, "permittivity_at_633_nm": {"ε1": -3.3, "ε2": 16}, "interband_ε2": {"0.5 eV": 42, "0.75 eV": 37, "1 eV": 40, "1.25 eV": 35, "1.5 eV": 23, "2 eV": 16, "3 eV": 12, "5 eV": 4.8}, "plasmonic_quality_−ε1/ε2_at_633_nm": 0.21, "colour_CIELAB": {"L*": 79, "a*": 0, "b*": -1, "C*": 1}, "sunlight_absorbed_by_an_opaque_piece_percent": 36, "daylight_through_a_10_nm_film_percent": 26, "width_of_hyperbolic_range_eV": 0.0, "absorption_of_a_small_sphere_in_water_um2_per_um3": {"400 to 700 nm": 17, "700 to 1350 nm": 4.8}, "mean_interband_ε2_from_800_to_2500_nm": 35}, "ground_state": {"method": "r²SCAN", "program": "dft", "energy_above_hull_meV_per_atom": 13, "magnetic_order": "none"}, "notes_on_the_results": {"notes": ["The free electrons' plasma energy is 5.28 eV (5.1 across c and 5.7 along c). The plasmon is given for light polarised along c, where the crystal conducts best. That polarisation's ε₁ first rises through zero at 2.05 eV, but with an ε₂ of 18 that is too damped to count as a plasmon. That polarisation has no plasmon up to 24 eV.", "For light polarised along c, the ε₂ of the transitions between bands is already over 1 at 0.3 eV, the lowest energy that is looked at, so no onset is given.", "At 633 nm, depending on the polarisation, it reflects 56% across c and 52% along c, a contrast of 3 points by the unrounded values.", "The absorption of a small sphere of it in water has no strong, clear peak between 0.5 and 5 eV, but rises to 95 μm² per μm³ by 5 eV. The sphere's plasmon needs ε₁ near −3.5 and a small ε₂.", "From 7.59 eV to 8 eV, the highest that is looked at, ε₁ is negative for one polarisation and positive for another, and that is the widest of several such stretches. But to count as hyperbolic it has to be larger in size than ε₂ in both, and no such range is 0.05 eV wide. Within that stretch it comes nearest at 7.88 eV, where ε is 0.39 + 3.1i across c and −0.06 + 3.6i along c."]}, "run_times": {"this_property": ["r²SCAN single point with independent-particle optics (7 atoms, 576 k-points, 121 bands, k·p interpolation between the k-points): 1.7 min on 4 vCPUs (AMD EPYC)."]}}